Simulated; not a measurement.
{"step": "SiH2Cl2* → SiH2Cl* + Cl*", "covered_by": "PF3*, 3 in the cell, or 3.1 a nm²", "face": "CsCl-type RuSi(110)", "about": "Part of a network of reactions for the thermal atomic layer deposition of RuSi on itself. The slab was cut from the crystal at rev-vdW-DF2's lattice (a = 2.931 Å), and is 6.3 Å thick, with its lowest 50% of atoms held and Ru and Si outermost. In rev-vdW-DF2 it had the lowest surface energy of 8 endings of 5 low-index faces that aren't polar, each in its smallest cell, at chemical potentials midway between those of the film's equilibria with its two neighbouring solids. In rev-vdW-DF2's tests of this slab with Cl, CO and an adatom, a finer k-mesh than the energies' moved an energy of adsorption by up to 0.03 eV (1.5%), a wider cell (where the site was the same) by 0.02 eV (1.1%), and more held layers by 0.04 eV (2.2%), where the percentages are of those energies' mean size. The film is taken to be this form of the crystal, though it may grow in another, or be amorphous.", "method": "Plane-wave PAW DFT in our DFT code. rev-vdW-DF2 made the structures and vibrations, from starts that learned potentials proposed, and r²SCAN+rVV10, optB88-vdW and RPBE are single points on those structures. optB88-vdW is close kin to rev-vdW-DF2, so their agreement shows little. RPBE has no dispersion, so it binds large fragments too weakly, to the slab and to each other. A star marks what is adsorbed. Energies are electronic, with no zero-point energy unless they say so. PET-MAD ran with D3 dispersion. The slab is Ru32Si32, with its lowest 32 atoms held, in a cell of 0.97 nm² by 22.5 Å, with a dipole correction. Its k-mesh is 2×2 shifted for structures and 3×3 for energies, which are extrapolated from a Gaussian smearing of 0.2 eV. Each energy had a search for lower electronic states. rev-vdW-DF2's also tested for a magnet, and the other methods have spin only where it found one. In a bond or a structure the slab's atoms are marked (s) and the layer's (l), and z is from the slab's highest atom under the layer alone. Atoms count as bonded within 1.22 times the sum of their covalent radii plus 0.1 Å, and hollows of different stacking aren't told apart. Wavenumbers are with the slab held still, so by the reduced mass the stretch of a bond to one of its atoms is too low, by up to about half where that atom is much the lighter. The layer is held still too, so the stretch of a heavy atom's bond to one of its light atoms can be several times too low. The layer's copies are spectators, and whatever the equation names is added to them. Every structure has that same count, which stay whole on the slab but are arranged anew, and its energy is taken against the layer alone, as its own search arranged it, which needn't be the lowest way. What is added can squeeze the spectators into the rest of a small cell, which can cost more than on a wide face at this coverage. Only a metal atom that is added, bare or in a complex, may bond to spectators, and not if one of its ligands is their like. Any other bond to one counts as another species, and so as another step. Whether such a layer would form, or last at a process's temperature, isn't tested here. Each reactant and product is at its lowest found, in a cell of its own with the whole layer. But SiH2Cl2* was sought by landing the free molecule, so a lower form may lie behind a barrier. A path may pass through such a form, and the values still count from the given one.", "the_layer_alone_in_rev-vdW-DF2": {"copies_by_their_bonds": {"P to 1 Ru": 3}}, "search": "The learned potential PET-MAD began 18 scans and 40 guesses with the bonds half made, tried tops in 64 further arrangements of the spectators, and refined the lowest. DFT tried 2 of its lowest paths, and a lower one may exist. Moves between sites, of the spectators too, are taken to be faster than the step.", "known_errors": ["Against 15 barriers of small molecules on Ru, Rh, Ir and NiAl, derived from measurements (three are those of functionals that match molecular beams, one of them RPBE), the mean absolute error was 0.41 eV (46% of the mean size) in rev-vdW-DF2, 0.50 (55%) in r²SCAN+rVV10, 0.35 (39%) in optB88-vdW and 0.16 (18%) in RPBE. On average rev-vdW-DF2 put the 7 from the gas 0.56 eV (77%) too low, the 5 splittings on the surface 0.29 eV (31%) too low and the 3 recombinations 0.28 eV (22%) too high. In rev-vdW-DF2, 29 differences between them of over 0.2 eV (0.87 on average) were 58% off, and 86% had the right sign. So rev-vdW-DF2 missed our pass mark (0.2 eV and 25%, with differences under 50% off and 85% right in sign). RPBE met it. Trends between faces are barely tested. No measured case had a halogen, a precursor or a large ligand, or was on Mo or a silicide.", "That check is of clean faces. Among spectators only two values were checked, water's binding among O on Ru and CO's barrier to burning among O on Rh (with 0.44 of a layer, against the measured 0.5), and the mean absolute error was 0.18 eV (20% of the mean size) in rev-vdW-DF2, 0.33 (37%) in r²SCAN+rVV10, 0.18 (21%) in optB88-vdW and 0.27 (30%) in RPBE. These are too few for a pass.", "A lower arrangement may exist. A fragment that is no step's reactant has seldom had such a start.", "Of 161 random states and tops on covered faces, a search twice as long from another seed found one lower by over 0.1 eV for 29 (18%), by 1.12 eV at most, and only a higher one for 25. It found one for 1 of the 2 that had none.", "In 14 random cases with no spin in the narrower cells, VASP's r²SCAN+rVV10 gave the saddles' heights over their two ends within 0.008 eV of this program's on average (1.0% of their mean size), and 0.04 eV at worst."], "outcome": "The top is a saddle that was converged on DFT's forces, with a negative curvature along its mode. DFT relaxations from its two sides gave the structures before and after it. Those could stop at 0.05 eV/Å, so either may be a shelf and no true minimum.", "top_above_the_reactants_eV": {"covered": {"rev-vdW-DF2": 0.75, "r²SCAN+rVV10": 0.79, "optB88-vdW": 0.72, "RPBE": 1.0, "range": "0.28 eV, 34% of their mean size (0.07 eV without RPBE)"}, "clean": {"rev-vdW-DF2": 0.94, "r²SCAN+rVV10": 1.03, "optB88-vdW": 0.88, "RPBE": 1.0}}, "top_above_the_free_molecule_eV": {"covered": {"rev-vdW-DF2": -0.5, "r²SCAN+rVV10": -0.62, "optB88-vdW": -0.41, "RPBE": 1.06, "range": "1.68 eV, 259% of their mean size (0.21 eV without RPBE)", "signs": "differ, but only by RPBE's"}, "clean": {"rev-vdW-DF2": -0.75, "r²SCAN+rVV10": -0.86, "optB88-vdW": -0.64, "RPBE": 0.22}}, "top_above_the_products_eV": {"covered": {"rev-vdW-DF2": 0.65, "r²SCAN+rVV10": 0.73, "optB88-vdW": 0.67, "RPBE": 0.8, "range": "0.15 eV, 21% of their mean size (0.08 eV without RPBE)"}, "clean": {"rev-vdW-DF2": 0.65, "r²SCAN+rVV10": 0.65, "optB88-vdW": 0.64, "RPBE": 0.62}}, "reaction_energy_eV": {"covered": {"rev-vdW-DF2": 0.1, "r²SCAN+rVV10": 0.07, "optB88-vdW": 0.05, "RPBE": 0.2, "range": "0.15 eV, 143% of their mean size (0.05 eV without RPBE)", "signs": "agree"}, "clean": {"rev-vdW-DF2": 0.29, "r²SCAN+rVV10": 0.38, "optB88-vdW": 0.24, "RPBE": 0.38}}, "rise_of_the_top_from_the_clean_face_eV": {"rev-vdW-DF2": 0.26, "r²SCAN+rVV10": 0.25, "optB88-vdW": 0.23, "RPBE": 0.84, "range": "0.61 eV, 154% of their mean size (0.03 eV without RPBE)", "signs": "agree"}, "entrance": "PET-MAD pressed the molecule through the layer onto the slab and lifted it off in several ways, and DFT relaxed only the highest point of the lowest one or two, with the height of its centre held and springs that keep its bonds from stretching far, which can raise it. A point whose layer then moved by over 0.8 Å is passed over, so the easiest way in may be lower. It lay 4.2 Å from the slab, and at -0.27 eV against the free molecule in rev-vdW-DF2. So no clear barrier over the gas was seen, but the potential may hide one further in. The layer moved by up to 0.6 Å in that relaxation, so a point further in may lie higher.", "rates": {"about": "By transition-state theory, at kT/h over the highest in free energy of the top and the two sides, with no tunnelling, diffusion or count of equivalent paths. Where two fragments meet, a constant is per site, and is to be multiplied by both coverages. The adsorbate's atoms vibrate harmonically on a rigid slab, with imaginary modes and those under 50 cm⁻¹ raised to that, which understates the entropy of what is loosely bound. They leave out the layer's own vibrations and the entropy of its arrangements.", "°C": [200, 300, 400], "forward": {"rev-vdW-DF2_zero_point_change_to_the_top_eV": 0.03, "rev-vdW-DF2_prefactor_over_the_top_at_300_°C_per_s": "2.7e+12", "log10_rate_constant_per_s": {"rev-vdW-DF2": [4.1, 5.6, 6.6], "r²SCAN+rVV10": [3.6, 5.2, 6.2], "optB88-vdW": [4.4, 5.8, 6.8], "RPBE": [1.4, 3.4, 4.7], "range": [3.0, 2.4, 2.1], "range_without_RPBE": [0.8, 0.6, 0.6]}}, "backward": {"rev-vdW-DF2_zero_point_change_to_the_top_eV": 0.01, "rev-vdW-DF2_prefactor_over_the_top_at_300_°C_per_s": "1.2e+12", "log10_rate_constant_per_s": {"rev-vdW-DF2": [5.0, 6.3, 7.1], "r²SCAN+rVV10": [4.2, 5.6, 6.6], "optB88-vdW": [4.8, 6.1, 7.0], "RPBE": [3.4, 4.9, 6.0], "range": [1.6, 1.4, 1.1], "range_without_RPBE": [0.8, 0.7, 0.5]}}, "from_the_gas": {"about": "Of an ideal gas that is trapped at every collision, and then either leaves or takes this step, on 15 sites a nm². It assumes a free way to where the path begins, which may be a ready hole in the layer, so the real chance may be orders of magnitude lower.", "collisions_per_site_and_s_at_10_Pa": [8000.0, 7300.0, 6700.0], "log10_chance_per_collision_if_the_way_in_is_free": {"rev-vdW-DF2": [-0.3, -0.8, -1.3], "r²SCAN+rVV10": [0.0, -0.2, -0.5], "optB88-vdW": [-1.0, -1.6, -2.0], "RPBE": [-16.6, -14.5, -13.0], "range": [16.6, 14.3, 12.5], "range_without_RPBE": [1.0, 1.4, 1.5]}}}, "in_rev-vdW-DF2": {"apart": {"SiH2Cl2*": "Si to 2 Ru; H to 1 Ru (×2)", "Cl*": "Cl to 1 Ru and 1 Si", "SiH2Cl*": "Si to 2 Ru and 1 Si; H to 1 Ru"}, "along_the_path": {"before": {"eV_against_the_top_on_the_structures_mesh": 0.0, "parting_Cl1–Si2_Å": 2.32, "bonded": "Cl to 1 Ru; Si to 2 Ru; H to 1 Ru"}, "top": {"eV_against_the_top_on_the_structures_mesh": 0.0, "parting_Cl1–Si2_Å": 2.48, "bonded": "Cl to 1 Ru; Si to 2 Ru and 1 Si; H to 1 Ru"}, "after": {"eV_against_the_top_on_the_structures_mesh": -0.41, "parting_Cl1–Si2_Å": 3.75, "bonded": "Cl to 1 Ru; Si to 2 Ru and 1 Si; H to 1 Ru"}}, "at_the_top": {"bonds_to_the_slab_Å": {"Cl1–Ru(s)": [2.5], "Si2–Ru(s)": [2.44, 2.54], "Si2–Si(s)": [2.91], "H3–Ru(s)": [1.69]}, "own_bonds_Å": {"Cl1–Si2": 2.48, "Si2–H3": 1.74, "Si2–H4": 1.49, "Si2–Cl5": 2.08}, "bader_charge_e": -0.17, "bader_charges_e": {"Cl1": -0.49, "Si2": 2.04, "H3": -0.39, "H4": -0.61, "Cl5": -0.71}, "work_function_eV": {"the_layer_alone": 5.3, "with_it": 5.38}, "wavenumbers_cm-1": "41i 75 100 126 158 178 241 286 434 506 728 756 1092 1734 2169", "to_the_nearest_spectators_Å": ["H3–F(l) 2.48", "Cl5–F(l) 3.10", "Cl1–F(l) 3.10"], "structure_Å": "Cl1 0.00 0.00 2.27; Si2 -1.56 -1.90 1.95; H3 -2.58 -3.25 1.56; H4 -2.61 -1.19 2.74; Cl5 -0.51 -3.08 3.31; Ru(s) -0.63 -0.79 -0.02; Si(s) -3.16 -0.70 -0.15; Ru(s) -2.29 -3.20 -0.10; F(l) -3.48 -4.91 3.17; F(l) 2.39 -4.15 3.08; F(l) -2.53 1.66 2.95"}}, "doubts": ["Some of these results are doubtful; see the notes after them."], "notes_on_the_results": {"doubts": ["On PET-MAD 11 of 56 starts of SiH2Cl2* broke up, so it may split where it reaches the slab, as most of those starts put it in a ready hole in the layer. Its state is only the lowest that stayed whole.", "In rev-vdW-DF2 1 of 2 starts of SiH2Cl2* on the clean face didn't stay as they were. The lowest of those became SiHCl2* + H*, 0.47 eV above the given state, which may be short-lived.", "On PET-MAD 55 of 112 starts of SiH2Cl2* on the clean face broke up, so it may split as it lands. Its state is only the lowest that stayed whole."]}, "run_times": ["a search for a fragment's layers with the learned potential PET-MAD (96 atoms): 1,677 s on 16 vCPUs (AMD EPYC).", "anneals by molecular dynamics, and relaxations with a learned potential, and not DFT (76 atoms): 158 s on one shared H100.", "relaxations with a learned potential, and not DFT (76 atoms): 2 s on one shared H100.", "rev-vdW-DF2 relaxation of a slab in our DFT code, 5 runs (76 atoms): 56 to 110 s each on 16 vCPUs (AMD EPYC).", "rev-vdW-DF2 single point on a slab in our DFT code, with a search for lower electronic states, 3 runs (76 to 81 atoms): 17 to 377 s each on 16 vCPUs (AMD EPYC, Intel Xeon).", "a search for a fragment's poses with the learned potential PET-MAD (69 atoms): 627 s on 16 vCPUs (AMD EPYC).", "a search for a step's saddles with the learned potential PET-MAD, 2 runs (69 to 81 atoms): 557 to 1,225 s each on 16 vCPUs (AMD EPYC).", "a search for a fragment's poses among spectators with the learned potential PET-MAD (81 atoms): 640 s on 16 vCPUs (AMD EPYC).", "rev-vdW-DF2 search for a saddle and its ends in our DFT code, with the learned potential PET-MAD choosing the steps (81 atoms): 802 s on 16 vCPUs (Intel Xeon).", "r²SCAN+rVV10 single point on a slab in our DFT code, with a search for lower electronic states, 2 runs (76 to 81 atoms): 127 to 152 s each on 16 vCPUs (AMD EPYC).", "optB88-vdW single point on a slab in our DFT code, with a search for lower electronic states, 2 runs (76 to 81 atoms): 34 to 138 s each on 16 vCPUs (AMD EPYC, Intel Xeon).", "RPBE single point on a slab in our DFT code, with a search for lower electronic states, 2 runs (76 to 81 atoms): 33 to 42 s each on 16 vCPUs (AMD EPYC).", "rev-vdW-DF2 force constants of an adsorbate by finite differences in our DFT code (81 atoms): 631 s on 16 vCPUs (Intel Xeon)."]}